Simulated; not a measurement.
{"formula": "Nb5Se4", "space_group": "I4/m", "property": "phonon spectrum", "method": {"name": "harmonic phonons by finite displacements in r²SCAN", "program": "Our DFT code for the forces and phonopy 4.13 for the interpolation, with our own scripts for the force constants and sums", "known_error": "In our tests of r²SCAN, 11 of 136 crystals with a measured structure had an imaginary mode, and in 7 crystals whose lowest mode was at 20i to 73i cm⁻¹, VASP's lay within 9 cm⁻¹ of it."}, "notes": ["The force constants are from frozen waves at 4 distinct wavevectors, on a superlattice that is at least 6 Å across.", "The electrons are smeared by 0.15 eV, which weakens any anomaly that comes from the Fermi surface.", "The zone's boundary is listed only where a wave doubles the cell.", "In a metal an imaginary mode can depend on the functional: in our test on a compound without moments, one of about 70i cm⁻¹ in r²SCAN was a real 75 in PBEsol.", "The k-points can move a metal's low modes far: in our tests a denser mesh raised one by half in one metal, and made a large imaginary one real in another.", "The dispersion's lines are in the reciprocal axes of the conventional cell, and run from Γ up to the wave that doubles the primitive cell. A point with * is interpolated, which is least sure for the lowest branches, and can make a real mode imaginary. On a superlattice under 10 Å across, a low mode with * can be off by half or more, as one was in our test of HfVGe. A mode with * that lies below the lowest calculated one may be the interpolation's own error.", "A negative frequency is an imaginary one.", "Wavevectors q are in the reciprocal axes of the conventional cell. After ≡ comes the shortest equivalent one."], "caution": "Some of these results are doubtful; see the notes after them.", "structure": {"cell": {"a": 9.942, "c": 3.45}, "sites": [["Nb", "2a", 0, 0, 0], ["Nb", "8h", 0.3048, 0.3737, 0], ["Se", "8h", 0.0589, 0.2809, 0]], "relaxed_in": "r²SCAN", "starting_structure": "a calculated one from the Materials Project"}, "values": {"has_imaginary_modes": true, "most_imaginary_frequency_cm-1": -39, "most_imaginary_at": "q = (1/2, 0, 1/2)", "highest_frequency_cm-1": 260, "optical_frequencies_at_gamma_cm-1": [99, 102, 131, 131, 132, 132, 152, 159, 169, 181, 182, 187, 190, 190, 212, 212, 214, 225, 239, 239, 240, 254, 254, 259], "frequencies_at_zone_boundary_cm-1": {"q = (1/2, 0, 1/2)": [-39, -6, 25, 63, 128, 138, 141, 145, 152, 159, 160, 167, 173, 175, 183, 196, 205, 218, 223, 223, 226, 227, 232, 238, 242, 242, 244], "q = (1/2, 1/2, 0)": [43, 53, 65, 92, 109, 119, 126, 133, 138, 143, 165, 166, 171, 183, 184, 186, 206, 209, 214, 221, 225, 228, 236, 237, 252, 254, 259], "q = (0, 0, 1) ≡ (1, 0, 0)": [62, 79, 102, 109, 109, 115, 115, 123, 131, 131, 165, 167, 171, 176, 192, 197, 197, 206, 206, 218, 228, 228, 240, 241, 250, 250, 258]}, "dispersion_cm-1": {"(ζ, 0, 0)": {"ζ = 0": [0, 0, 0, 99, 102, 131, 131, 132, 132, 152, 159, 169, 181, 182, 187, 190, 190, 212, 212, 214, 225, 239, 239, 240, 254, 254, 259], "ζ = 1/2*": [42, 49, 73, 82, 107, 122, 126, 129, 139, 154, 159, 165, 171, 178, 185, 198, 205, 209, 210, 217, 222, 226, 240, 243, 250, 252, 260], "ζ = 1": [62, 79, 102, 109, 109, 115, 115, 123, 131, 131, 165, 167, 171, 176, 192, 197, 197, 206, 206, 218, 228, 228, 240, 241, 250, 250, 258]}, "(ζ, ζ, 0)": {"ζ = 0": [0, 0, 0, 99, 102, 131, 131, 132, 132, 152, 159, 169, 181, 182, 187, 190, 190, 212, 212, 214, 225, 239, 239, 240, 254, 254, 259], "ζ = 1/4*": [25, 34, 59, 83, 107, 121, 126, 135, 139, 152, 162, 171, 172, 180, 185, 189, 204, 209, 213, 215, 223, 232, 237, 244, 251, 254, 260], "ζ = 1/2": [43, 53, 65, 92, 109, 119, 126, 133, 138, 143, 165, 166, 171, 183, 184, 186, 206, 209, 214, 221, 225, 228, 236, 237, 252, 254, 259]}, "(0, 0, ζ)": {"ζ = 0": [0, 0, 0, 99, 102, 131, 131, 132, 132, 152, 159, 169, 181, 182, 187, 190, 190, 212, 212, 214, 225, 239, 239, 240, 254, 254, 259], "ζ = 1/2*": [-43, 24, 24, 61, 126, 139, 143, 143, 158, 158, 160, 170, 170, 173, 180, 192, 211, 220, 220, 224, 227, 231, 231, 237, 241, 241, 243], "ζ = 1": [62, 79, 102, 109, 109, 115, 115, 123, 131, 131, 165, 167, 171, 176, 192, 197, 197, 206, 206, 218, 228, 228, 240, 241, 250, 250, 258]}}, "density_of_states": {"bin_width_cm-1": 20, "percent_of_modes": [1, 2, 3, 4, 4, 6, 9, 10, 10, 12, 11, 14, 14], "percent_imaginary": 0.9}, "mean_frequency_cm-1": null, "zero_point_energy_meV_per_atom": null, "vibrational_entropy_J_per_K_mol_atoms": null, "isochoric_heat_capacity_J_per_K_mol_atoms": null}, "ground_state": {"method": "r²SCAN", "program": "our DFT code", "energy_above_hull_meV_per_atom": 12, "magnetic_order": "none"}, "notes_on_the_results": {"notes": ["The imaginary modes weren't calculated again with more k-points, although too few can make one where the bands are steep.", "There are imaginary modes at 1 of the 4 wavevectors that were calculated. The lowest calculated mode is 39i cm⁻¹ at q = (1/2, 0, 1/2). It has 66% of its kinetic energy on Nb and 34% on Se. Nb moves furthest. So the crystal, as calculated, would distort at 0 K, unless zero-point motion prevents it. Heat can make such a structure stable, which harmonic phonons can't show.", "The sums over the modes don't count as values, since they need every mode to be real. With every imaginary mode, which is 0.9% of all, taken as a real one of the same size, the sums over the zone give a mean frequency of 171 cm⁻¹, a zero-point energy of 31.9 meV per atom, and at 298 K an entropy of 32.9 and a heat capacity of 23.4 J/(K·mol of atoms)."]}, "run_times": {"this_property": ["Our DFT code, r²SCAN single point, 41 runs: from 23 s (9 atoms, 504 k-points) to 81 s (18 atoms, 252 k-points) on 16 vCPUs, summing to 41 min.", "phonopy, phonon spectrum and thermal properties from given force constants (9 atoms): 1 s on 4 vCPUs (Intel Xeon).", "phonopy, phonon density of states from given force constants (9 atoms): 1 s on 4 vCPUs (Intel Xeon).", "phonopy, phonon dispersion from given force constants (9 atoms): 1 s on 4 vCPUs (Intel Xeon).", "Together these used 11 vCPU-hours."]}}